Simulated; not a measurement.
{"series": "The ions of Ti(SiH3)₄₋ₙ(NMe2)ₙ, in the gas", "what_changes": "the number of SiH3 ligands that NMe2 replaces, n", "about": "These values are gathered from the members' own records, and the series may have further members that aren't given here. A pair of members is compared in the methods that have both. The methods disagree on it if two put it in opposite orders, each by more than any stated margin, and it's otherwise too close to tell if one is within that margin. Signs are counted likewise. A percentage is null where the mean size is within the margin. Agreement between methods doesn't show that they're right.", "quantities": [{"quantity": "the vertical ionisation energy, in eV", "methods_and_checks": ["Single points in PySCF, in a triple-zeta basis with diffuse functions (quadruple zeta for CCSD(T)), on ωB97X-D3(BJ) structures, with a shared spin–orbit shift and, unless the value is vertical, zero-point energy. A member may never have been made. The check that follows covers only the members that are marked as within it. On 24 measured vertical ionisation energies of transition metals' compounds (d⁰ and d¹⁰ halides and oxides, metallocenes and two carbonyls), ωB97M-V is off by a mean of 0.22 eV (2.3%), which passes the limit of 5% that was set beforehand, as do its trends."], "members": [{"member": "Ti(SiH3)4", "note": "In the reference determinant of CCSD(T), Ti(SiH3)4⁺ at the neutral's structure is a mixture of spins (⟨S²⟩ is 0.91, against 0.75 for a pure doublet), which makes CCSD(T) and B2GP-PLYP-D3(BJ) less sure.", "ωB97M-V": 8.8, "PBE0-D3(BJ)": 8.57, "r²SCAN-D4": 8.47, "B2GP-PLYP-D3(BJ)": 9.31, "CCSD(T)": 8.94}, {"member": "Ti(SiH3)(NMe2)3", "ωB97M-V": 8.01, "PBE0-D3(BJ)": 7.72, "r²SCAN-D4": 7.53, "B2GP-PLYP-D3(BJ)": 7.71}, {"member": "Ti(NMe2)4", "note": "In the reference determinant of B2GP-PLYP-D3(BJ), Ti(NMe2)4⁺ at the neutral's structure is a mixture of spins (⟨S²⟩ is 0.96, against 0.75 for a pure doublet), which makes B2GP-PLYP-D3(BJ) less sure.", "ωB97M-V": 7.5, "PBE0-D3(BJ)": 7.12, "r²SCAN-D4": 6.79, "B2GP-PLYP-D3(BJ)": 7.41}], "agreement": {"margin": 0.05, "all methods": {"on_each_member's_sign": {"agree": 3, "disagree": 0}, "on_each_pair's_order": {"agree": 3, "disagree": 0}}, "PBE0-D3(BJ) against ωB97M-V": {"on_each_member's_sign": {"agree": 3, "disagree": 0}, "on_each_pair's_order": {"agree": 3, "disagree": 0}, "mean_difference": -0.3, "mean_absolute_difference_as_percent_of_the_mean_size": 3.7, "mean_absolute_difference_in_changes_between_members_as_percent_of_their_mean_size": 11.5}, "r²SCAN-D4 against ωB97M-V": {"on_each_member's_sign": {"agree": 3, "disagree": 0}, "on_each_pair's_order": {"agree": 3, "disagree": 0}, "mean_difference": -0.507, "mean_absolute_difference_as_percent_of_the_mean_size": 6.3, "mean_absolute_difference_in_changes_between_members_as_percent_of_their_mean_size": 29.2}, "B2GP-PLYP-D3(BJ) against ωB97M-V": {"on_each_member's_sign": {"agree": 3, "disagree": 0}, "on_each_pair's_order": {"agree": 3, "disagree": 0}, "mean_difference": 0.04, "mean_absolute_difference_as_percent_of_the_mean_size": 3.7, "mean_absolute_difference_in_changes_between_members_as_percent_of_their_mean_size": 62.3}}}, {"quantity": "the adiabatic ionisation energy, in eV", "methods_and_checks": ["Single points in PySCF, in a triple-zeta basis with diffuse functions (quadruple zeta for CCSD(T)), on ωB97X-D3(BJ) structures, with a shared spin–orbit shift and, unless the value is vertical, zero-point energy. A member may never have been made. Each ion has the lowest form that any start reached. Other isomers weren't searched for, and may lie lower. The check that follows covers only the members that are marked as within it. On 23 measured adiabatic ionisation energies of transition metals' compounds (small oxides, carbonyls, Cp compounds and three monofluorides), ωB97M-V is off by a mean of 0.22 eV (2.9%), which passes the limit of 5% that was set beforehand, as do its trends."], "members": [{"member": "Ti(SiH3)4", "note": "Ti(SiH3)4⁺ has 1 stretched or broken Si–H bond (2.69 Å), 4 new Ti–H contacts at a bonding distance (1.91, 1.92, 1.98, 2.01 Å), 2 new Si–Si contacts at a bonding distance (2.31, 2.40 Å) and 1 new Si–H contact at a bonding distance (1.57 Å). So this value isn't comparable with an intact ion's. ωB97M-V is 0.44 eV from CCSD(T) for this value, so the main value is unsure.", "ωB97M-V": 5.0, "PBE0-D3(BJ)": 5.07, "r²SCAN-D4": 5.42, "B2GP-PLYP-D3(BJ)": 5.41, "CCSD(T)": 5.44}, {"member": "Ti(SiH3)(NMe2)3", "note": "Ti(SiH3)(NMe2)3⁺ has 1 new Si–N contact at a bonding distance (1.80 Å). So this value isn't comparable with an intact ion's.", "ωB97M-V": 5.86, "PBE0-D3(BJ)": 5.99, "r²SCAN-D4": 6.14, "B2GP-PLYP-D3(BJ)": 6.12}, {"member": "Ti(NMe2)4", "ωB97M-V": 6.81, "PBE0-D3(BJ)": 6.64, "r²SCAN-D4": 6.5, "B2GP-PLYP-D3(BJ)": 6.71}], "agreement": {"margin": 0.05, "all methods": {"on_each_member's_sign": {"agree": 3, "disagree": 0}, "on_each_pair's_order": {"agree": 3, "disagree": 0}}, "PBE0-D3(BJ) against ωB97M-V": {"on_each_member's_sign": {"agree": 3, "disagree": 0}, "on_each_pair's_order": {"agree": 3, "disagree": 0}, "mean_difference": 0.01, "mean_absolute_difference_as_percent_of_the_mean_size": 2.1, "mean_absolute_difference_in_changes_between_members_as_percent_of_their_mean_size": 16.6}, "r²SCAN-D4 against ωB97M-V": {"on_each_member's_sign": {"agree": 3, "disagree": 0}, "on_each_pair's_order": {"agree": 3, "disagree": 0}, "mean_difference": 0.13, "mean_absolute_difference_as_percent_of_the_mean_size": 5.7, "mean_absolute_difference_in_changes_between_members_as_percent_of_their_mean_size": 40.3}, "B2GP-PLYP-D3(BJ) against ωB97M-V": {"on_each_member's_sign": {"agree": 3, "disagree": 0}, "on_each_pair's_order": {"agree": 3, "disagree": 0}, "mean_difference": 0.19, "mean_absolute_difference_as_percent_of_the_mean_size": 4.4, "mean_absolute_difference_in_changes_between_members_as_percent_of_their_mean_size": 28.2}}}, {"quantity": "the adiabatic electron affinity, in eV", "methods_and_checks": ["Single points in PySCF, in a triple-zeta basis with diffuse functions (quadruple zeta for CCSD(T)), on ωB97X-D3(BJ) structures, with a shared spin–orbit shift and, unless the value is vertical, zero-point energy. A member may never have been made. Each ion has the lowest form that any start reached. Other isomers weren't searched for, and may lie lower. The check that follows covers only the members that are marked as within it. On 36 measured adiabatic electron affinities of transition metals' compounds (mostly oxides and carbonyls, with only two halides), ωB97M-V is off by a mean of 0.20 eV (9.8%), which passes the limit of 12% that was set beforehand, as do its trends."], "members": [{"member": "Ti(SiH3)4", "ωB97M-V": 3.17, "PBE0-D3(BJ)": 3.03, "r²SCAN-D4": 2.8, "B2GP-PLYP-D3(BJ)": 2.71, "CCSD(T)": 2.93}, {"member": "Ti(SiH3)(NMe2)3", "ωB97M-V": 0.95, "PBE0-D3(BJ)": 0.81, "r²SCAN-D4": 0.59, "B2GP-PLYP-D3(BJ)": 0.49}, {"member": "Ti(NMe2)4", "ωB97M-V": 0.54, "PBE0-D3(BJ)": 0.37, "r²SCAN-D4": 0.13, "B2GP-PLYP-D3(BJ)": 0.12}], "agreement": {"margin": 0.05, "all methods": {"on_each_member's_sign": {"agree": 3, "disagree": 0}, "on_each_pair's_order": {"agree": 3, "disagree": 0}}, "PBE0-D3(BJ) against ωB97M-V": {"on_each_member's_sign": {"agree": 3, "disagree": 0}, "on_each_pair's_order": {"agree": 3, "disagree": 0}, "mean_difference": -0.15, "mean_absolute_difference_as_percent_of_the_mean_size": 9.7, "mean_absolute_difference_in_changes_between_members_as_percent_of_their_mean_size": 1.1}, "r²SCAN-D4 against ωB97M-V": {"on_each_member's_sign": {"agree": 3, "disagree": 0}, "on_each_pair's_order": {"agree": 3, "disagree": 0}, "mean_difference": -0.38, "mean_absolute_difference_as_percent_of_the_mean_size": 24.5, "mean_absolute_difference_in_changes_between_members_as_percent_of_their_mean_size": 1.9}, "B2GP-PLYP-D3(BJ) against ωB97M-V": {"on_each_member's_sign": {"agree": 3, "disagree": 0}, "on_each_pair's_order": {"agree": 3, "disagree": 0}, "mean_difference": -0.447, "mean_absolute_difference_as_percent_of_the_mean_size": 28.8, "mean_absolute_difference_in_changes_between_members_as_percent_of_their_mean_size": 1.5}}}, {"quantity": "the peak of the total cross section for ionisation by electrons, in Å²", "methods_and_checks": ["The binary-encounter-Bethe (BEB) model, on PySCF's Hartree–Fock orbitals with its threshold moved to DFT's ionisation energy, or on G₀W₀'s levels from ωB97X-D3(BJ). Both have core potentials beyond Ne. On 1 measured peak cross section of a transition metal's compound, BEB on Hartree–Fock's levels is off by 0.30 Å² (2.0%), but that is too few to judge."], "members": [{"member": "Ti(SiH3)4", "BEB on Hartree–Fock's levels": 22.5, "BEB on G₀W₀'s levels": 23.9}, {"member": "Ti(SiH3)(NMe2)3", "BEB on Hartree–Fock's levels": 30.8, "BEB on G₀W₀'s levels": 35.6}, {"member": "Ti(NMe2)4", "BEB on Hartree–Fock's levels": 35.1, "BEB on G₀W₀'s levels": 40.3}], "agreement": {"BEB on G₀W₀'s levels against BEB on Hartree–Fock's levels": {"on_each_member's_sign": {"agree": 3, "disagree": 0}, "on_each_pair's_order": {"agree": 3, "disagree": 0}, "mean_difference": 3.8, "mean_absolute_difference_as_percent_of_the_mean_size": 12.9, "mean_absolute_difference_in_changes_between_members_as_percent_of_their_mean_size": 30.2}}}, {"quantity": "the mean static electronic polarisability, in Å³", "methods_and_checks": ["ωB97M-V without its VV10 term, in PySCF, with all electrons in x2c-TZVPPall and diffuse functions. The polarisability is the electronic part alone, from the dipole in small static fields. The check that follows covers only the members that are marked as within it. On 16 measured polarisabilities (of hydrides, halides, three metallocenes and OsO4), ωB97M-V is off by a mean of 0.31 Å³ (3.6%), which passes the limit of 6% that was set beforehand, as do its trends."], "members": [{"member": "Ti(SiH3)4", "ωB97M-V": 28.0}, {"member": "Ti(SiH3)(NMe2)3", "ωB97M-V": 27.2}, {"member": "Ti(NMe2)4", "ωB97M-V": 27.4}]}]}